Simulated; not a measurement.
{"formula": "CsRbHBr3", "space_group": "Cmcm", "property": "refractive index and optical absorption", "method": {"name": "r²SCAN+rVV10 by independent particles, moved to HSE06's gap, without excitons, local fields, phonons or spin–orbit coupling", "program": "dft", "known_error": "In our tests on 54 crystals with direct gaps over 1.2 eV, it missed the refractive index measured below the gap by 3% on average, while Abbe numbers were about a quarter too high, and absorption near the edge was often only half the measured."}, "notes": ["The onsets rest on HSE06's gap, which is too narrow in such halides, and leave out excitons, which lower a real edge and so take back part of that error. In our tests on five, that gap lay from 1.5 eV under the measured edge of absorption to 0.3 above it.", "The remaining notes are on the crystal's structure and ground state.", "The gap of a halide in r²SCAN+rVV10 is typically 25 to 35% too narrow, by our tests."], "caution": "Some of these results are doubtful; see the notes after them.", "values": {"refractive_index_at_long_wavelengths": 1.62, "electronic_permittivity": 2.63, "refractive_index_at_589_nm": 1.65, "refractive_index_at_589_nm_by_polarisation": {"along a": 1.6, "along b": 1.59, "along c": 1.75}, "birefringence_at_long_wavelengths": 0.144, "birefringence_at_589_nm": 0.159, "abbe_number": 35, "onset_of_direct_absorption_at_1_per_μm_eV": 5.21, "onset_above_band_gap_eV": 0.09, "onset_of_direct_absorption_at_10_per_μm_eV": 6.2, "direct_absorption_at_589_nm_per_μm": 0, "efficiency_of_an_ideal_solar_cell_0.5_μm_thick_by_direct_absorption_percent": 0.0}, "structure": {"cell": {"a": 5.127, "b": 17.26, "c": 10.468}, "sites": [["Cs", "4c", 0, 0.2578, 0.25], ["Rb", "4a", 0, 0, 0], ["H", "4c", 0, 0.6277, 0.25], ["Br", "4c", 0, 0.8894, 0.25], ["Br", "8f", 0, 0.3692, 0.587]], "relaxed_in": "r²SCAN+rVV10", "starting_structure": "a calculated one from the Alexandria database"}, "ground_state": {"method": "r²SCAN+rVV10", "program": "dft", "energy_above_hull_meV_per_atom": 60, "magnetic_order": "none"}, "notes_on_the_results": {"notes": ["Every transition is moved up by 0.67 eV, which makes the least direct gap 5.13 eV, as in HSE06. That is also its band gap, to within 0.02 eV.", "The transition across r²SCAN+rVV10's least direct gap, at Γ, is allowed: its Kane energy 2|p|²/m is 1.29 eV, as a mean over polarisations (0.00 along a, 0.00 along b and 3.9 along c).", "Some polarisation reaches 1 per μm at 5.16 eV, and at 5.37 eV all of them do, a spread of 0.22 eV. By axis, it is first reached at 5.22 eV along a, 5.37 eV along b and 5.16 eV along c.", "Up to 12 eV, the mean ε₂, smoothed by 0.1 eV, has peaks of 1.9 at 6.6 eV and 6.6 at 7.5 eV.", "Spin–orbit coupling, which is left out, narrows the least direct gap by 0.12 eV, and may move the onsets by as much."]}, "run_times": {"this_property": ["HSE06 single point with band energies (12 atoms, 12 k-points, bands at 3 k-points): 17 s on 16 vCPUs (Intel Xeon).", "r²SCAN+rVV10 single point with independent-particle optics (12 atoms, 40 k-points, 20-point k-mesh for the optics, 118 bands, k·p interpolation between the k-points): 91 s on 4 vCPUs (Intel Xeon).", "r²SCAN+rVV10 single point with independent-particle optics (12 atoms, 40 k-points, 1 k-point for the optics, 36 empty bands): 78 s on 4 vCPUs (Intel Xeon).", "Together these used 16 vCPU-minutes."]}}